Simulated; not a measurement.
{"formula": "EuIrSi3", "space_group": "I4mm", "property": "surface energy and work function", "of": {"face": "(0 0 1)", "terminations": ["half a plane of Eu, with Ir at 1.51 Å beneath it as cut", "half a plane of Eu, with Si at 0.85 Å beneath it as cut"]}, "method": {"name": "r²SCAN on a slab", "program": "dft", "known_error": "In our r²SCAN tests on four faces of Fe and Ni, work functions were 0.25 to 1.0 eV too low, and Fe's mean surface energy matched measurement; other magnets' are untested."}, "notes": ["The slab was started in the crystal's magnetic order, and no other was tried at the face.", "The surface stress is rough: in our test on one face of a metal, it went from 0.8 to 1.9 N/m with the mesh and the thickness.", "The moments are sizes, for each element's outermost atoms, however deep those lie. Each is within a sphere whose radius is about 0.4 of its atom's shortest bond, so a change in that bond at the face changes the value by that alone.", "The cut leaves half of one plane on each side, and a face that ends in a whole plane can have very different values.", "The cut breaks 33.6 Eu–Si (3.11 to 3.34 Å), 14.0 Eu–Ir (3.35 to 3.42 Å) and 5.6 Ir–Si (2.36 Å) bonds per nm², for the two new faces together.", "The slab's two sides differ, so its energy and stress are their means, and any pair of numbers is in the order of the terminations.", "The slab is bare and stoichiometric. A learned potential (PET-OMat) chose its cut and starting positions, from which r²SCAN relaxed it, with its middle held. A reconstruction may have been missed, and no other thickness was tried.", "The values leave out spin–orbit coupling.", "The remaining notes are on the crystal's structure and ground state.", "r²SCAN puts Eu's filled 4f levels too high, which narrows the gap of a compound of divalent Eu or closes it, and its volume can be 5% too small. It also binds trivalent Eu too weakly, by about 0.6 eV for each Eu atom beyond its usual error, in our test against measurement.", "r²SCAN can choose the wrong magnetic order in a metal."], "values": {"mean_surface_energy_J_per_m2": 1.75, "work_function_eV": [2.55, 3.05], "mean_tensile_surface_stress_averaged_over_directions_N_per_m": 1.0, "outer_atoms_move_out_from_slab_middle_A": [{"Eu": -0.28}, {"Eu": -0.12}], "moment_within_spheres_of_topmost_atoms_μB": [{"Eu": 6.89}, {"Eu": 6.79}], "their_moment_within_spheres_in_the_crystal_μB": [{"Eu": 6.66}, {"Eu": 6.66}]}, "structure": {"cell": {"a": 4.224, "c": 9.862}, "sites": [["Eu", "2a", 0, 0, 0], ["Ir", "2a", 0, 0, 0.3468], ["Si", "2a", 0, 0, 0.586], ["Si", "4b", 0, 0.5, 0.2379]], "relaxed_in": "r²SCAN", "starting_structure": "a calculated one from the Materials Project", "slab": {"atoms": 40, "thickness_A": 19.7, "surface_cell": {"a": 4.22, "b": 8.45, "gamma": 90.0}}}, "ground_state": {"method": "r²SCAN", "program": "dft", "energy_above_hull_meV_per_atom": 0, "magnetic_order": "antiferromagnetic"}, "notes_on_the_results": {"notes": ["Another cut of this face gives 1.7 J/m², as the mean of its two sides.", "The remaining notes are on the crystal's structure and ground state.", "Spin–orbit coupling takes the ground state's density of states at the Fermi level from 0.45 to 0.57 per eV per atom."]}, "run_times": {"this_property": ["The learned potential PET-OMat, first guess at the structure, which DFT may not use (10 atoms): 9 s on 4 vCPUs (Intel Xeon).", "The learned potential PET-OMat, screening and relaxations of candidate slabs, 3 runs (at most 96 atoms): from 33 s (1 face) to 2.0 min (12 faces) on 16 vCPUs, summing to 3.5 min.", "r²SCAN relaxation in a fixed cell, 5 runs (spin-polarised, cell with vacuum): from 42 s (30 atoms, 36 k-points, 5 steps) to 3.3 min (30 atoms, 36 k-points, 6 steps) on 16 vCPUs, summing to 7.4 min.", "r²SCAN single point, 7 runs (spin-polarised): from 24 s (10 atoms, 1,183 k-points) to 4.0 min (30 atoms, 78 k-points, cell with vacuum) on 16 vCPUs, summing to 14 min.", "r²SCAN single point, 2 runs (10 atoms, spin-polarised): 1.9 min (1,248 k-points) and 3.2 min (1,326 k-points) on 4 vCPUs (Intel Xeon 6975P-C).", "Together these used 7.0 vCPU-hours.", "These runs were for 5 cuts of its faces together."]}}